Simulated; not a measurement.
{"film": "amorphous InGaZnO₄", "defect": "two H in an oxygen vacancy", "method": "Plane-wave PAW DFT in VASP 6.6.1, with the potentials In_d, Ga_d_GW, Zn, O and H, at 450 eV, in a periodic amorphous cell of about 72 metal atoms, made self-consistent at the one k-point (¼, ¼, ¼). Each run begins with a rough one in PBEsol, which in a charged cell gives a BRMIX warning, as it starts from neutral atoms. Every run is a single point at a structure that r²SCAN relaxed in our DFT code, in a cell that a learned potential had quenched. A defect's structure is a minimum from a search about one site. It needn't be the lowest there, nor its charge the stable one. The cell has one defect for about 100 O, and a uniform background cancels any charge. Its O are matched to the perfect film's by the least movement, which also names any vacant site, and a distance from the defect is from the nearest of that site and its H. r²SCAN and LAK are meta-GGAs, and HSE06 is a screened hybrid. A shift is a core electron's binding energy, as XPS sees it, less its element's mean in the perfect cell. An initial-state shift has no hole, and is that of the depth of r²SCAN's 1s level, for the metals too. A shift with the hole comes from the cost in total energy of taking an electron from one atom's O 1s, In 3d, Ga 2p or Zn 2p shell and out of the cell, while the valence electrons relax, without spin, and the atoms and the other core electrons are held. That cost less the 1s level's depth is set against its mean over eight O, or two atoms of that metal, drawn at random from the perfect cell, and the difference is added to the initial-state shift. A defect's cell is aligned with the perfect one on the levels of the half of the atoms that lie furthest from the defect. The atoms described are any hydroxyl's O, the nearest metal to any H on metal and, where electrons are trapped, the nearby metal or pair of metals whose spheres gain most s electrons in r²SCAN. Beside an H, those must also match the metals that hold the electrons in our DFT code. If that leaves no O or no metal, the most changed one is added, which is that within 4 Å whose 1s level the defect moves most, up or down. In, Ga and Zn count as bonded to O within 2.65, 2.35 and 2.5 Å, and to H within 2.45, 2.2 and 2.25, and H to O within 1.3.", "film's_making": "The film is modelled by 8 cubic, periodic and stoichiometric cells of 168 atoms, with no surface and no hydrogen of their own. A learned potential cooled each from a melt, at 10 K/ps from 1,900 to 700 K, at no pressure. r²SCAN relaxed the cells to zero pressure, though a cube keeps a shear stress of about 1 GPa, and aged them: it put a vacancy (neutral, and +2) or a proton at each O, or a hydride beside each metal atom, relaxed, undid that and relaxed again, and kept any form that was over 0.04 eV lower with no O–O or metal–metal bond. A wider search can still find lower ones. A sputtered or ALD film isn't made so, and its structure may differ.", "known_errors": "An initial-state shift can have the wrong sign beside a defect: in our first 450 or so defects, r²SCAN's hole added 0.4 to 1.0 eV at a hydroxyl, and took 0.3 to 1.0 eV from a metal with trapped electrons, 0.2 ± 0.1 from a hydride's metal and 0.1 ± 0.2 from an O beside a vacancy. Beside a charged defect that was alone, with no free carriers, the shifts would be roughly 0.2 eV higher for each positive charge and lower for each negative one, which can be 100% of them, and that isn't added. The few drawn atoms leave the zero of the shifts with a hole unsure by about 0.04 eV, or 8% of a shift of 0.5 eV. In five defects' cells, a cutoff of 600 eV or four k-points moved r²SCAN's shifts by at most 0.01 eV, or 2% of their mean size. Between gases, such shifts were within about 5% of those of PySCF with all electrons, though each metal had only two or three gases. No larger cell was tried, and no second code has repeated a film.", "lab_check": "Against hydroxyls' measured O 1s shifts in eight crystalline hydroxides and oxyhydroxides, r²SCAN's were 14% (0.16 eV) off on average, mostly too small, which passes our bar of 25%. LAK's and HSE06's were 12% off. In amorphous InGaZnO₄, ZnGa₂O₄ and ZnAl₂O₄, seven separations of O 1s from a metal's line, less the same in that metal's own oxide, were 92% (0.23 eV) off in r²SCAN, which misses that bar, though the sources themselves scatter by 0.1 to 0.3 eV. The shifts of metal–metal bonds in GaSe and InSe had the right sign and were 33% too small, but are too few for a test. No shift at a vacancy or a hydride was checked.", "series": "XPS shifts: pairs of H in oxygen vacancies in amorphous InGaZnO₄", "cell": {"name": "cell 8, site 114", "atoms_with_no_defect": "In24 Ga24 Zn24 O96", "side_Å": 12.92, "film's_density_g/cm³": 5.84}, "charge": "0", "hydrogen_is": "two H on metals", "metals_about_the_vacant_site_in_the_perfect_film": "Ga2Zn", "atoms_within_4_Å_of_the_defect_or_described_below,_by_their_numbers_in_this_cell,_xyz_in_Å": "the vacant site: -0.01 0.03 -0.92; H 167: 0.00 0.00 0.00; H 168: 0.66 -0.02 -2.16; Ga 34: -1.36 0.87 0.14; Zn 55: -0.78 0.42 -2.77; Ga 39: 1.58 0.59 -0.83; O 162: 2.93 -0.59 -1.35; O 147: -1.92 1.67 -1.49; O 145: -0.93 1.94 1.51; O 137: 2.18 1.19 0.89; O 81: 1.57 2.39 -1.34; O 151: -0.39 1.93 -3.86; O 135: 0.24 -1.88 -4.32; O 116: 1.05 -1.36 2.36; O 142: -2.89 -0.01 0.45; O 92: 2.96 0.98 -3.85; O 78: -2.16 -0.87 -2.87; O 161: 0.62 -2.99 -0.35; Zn 49: 0.94 1.90 2.22; In 7: 1.68 2.63 -3.45; Ga 46: 0.59 -2.95 1.52; Ga 47: 4.04 0.16 -2.63; Ga 32: -1.42 -2.38 -3.67; Ga 38: 1.80 -2.90 -4.34; In 2: 2.94 -2.70 -0.72; In 20: -3.78 -0.72 -1.30; Zn 48: 0.13 -0.53 3.85; O 133: 2.60 -3.37 -2.75; Zn 51: 0.07 -0.85 -6.01", "atoms": [{"line": "O 1s of atom 147", "is": "the most changed O within 4 Å", "neighbours_(and_how_many_O_each_metal_has)": "Ga at 1.90 Å (3 O), Ga at 1.94 Å (4 O), Zn at 2.12 Å (3 O), In at 2.27 Å (6 O)", "from_the_defect_Å": 2.58, "in_the_perfect_film": "Ga at 1.89 Å (4 O), Ga at 1.90 Å (4 O), In at 2.17 Å (6 O), Zn at 2.22 Å (4 O)", "moved_from_there_Å": 0.24, "initial-state_shift_in_r²SCAN_eV": 0.64, "of_which_the_change_from_the_perfect_film_eV": 0.31, "shift_with_the_hole_eV": {"r²SCAN": 0.62, "LAK": 0.65, "HSE06": 0.64}}, {"line": "Ga 2p of atom 34", "is": "the nearest metal to an H on metal", "neighbours": "O at 1.79, 1.80 and 1.90 Å; H at 1.62 Å; nearest metal Zn at 3.00 Å", "from_the_defect_Å": 1.62, "in_the_perfect_film": "O at 1.78, 1.80, 1.85 and 1.90 Å; nearest metal Zn at 2.78 Å", "moved_from_there_Å": 0.2, "initial-state_shift_in_r²SCAN_eV": 0.35, "of_which_the_change_from_the_perfect_film_eV": 0.43, "shift_with_the_hole_eV": {"r²SCAN": 0.2, "LAK": 0.17, "HSE06": 0.2}}, {"line": "Zn 2p of atom 55", "is": "the nearest metal to an H on metal", "neighbours": "O at 1.90, 1.91 and 2.12 Å; H at 1.63 Å; nearest metal Ga at 3.00 Å", "from_the_defect_Å": 1.63, "in_the_perfect_film": "O at 1.89, 1.90, 1.96 and 2.22 Å; nearest metal Ga at 2.78 Å", "moved_from_there_Å": 0.09, "initial-state_shift_in_r²SCAN_eV": 0.71, "of_which_the_change_from_the_perfect_film_eV": 0.36, "shift_with_the_hole_eV": {"r²SCAN": 0.42, "LAK": 0.41, "HSE06": 0.43}}], "other_atoms_within_4_Å": {"columns": "the atom (and its neighbours), its distance from the defect in Å, its initial-state shift in r²SCAN, and the change in that from the perfect film, in eV", "rows": ["Ga 39 (3 O and 2 H, was 4 O) 1.69 0.68 0.57", "O 162 (InGa2) 2.47 0.21 -0.09", "O 145 (Ga2Zn) 2.63 0.06 0.01", "O 137 (InGa2Zn) 2.64 0.48 -0.04", "O 81 (In2Ga) 2.71 -0.01 0.11", "O 151 (In3Zn) 2.80 0.20 -0.09", "O 135 (Ga2Zn) 2.88 0.55 -0.14", "O 116 (Ga2Zn) 2.92 0.28 -0.03", "O 142 (InGaZn) 2.93 -0.08 0.10", "O 92 (InGaZn) 3.03 -0.26 0.02", "O 78 (In2GaZn) 3.04 0.35 0.11", "O 161 (InGa2) 3.07 0.44 0.08", "Zn 49 (4 O) 3.07 0.22 0.07", "In 7 (6 O) 3.13 -0.08 0.08", "Ga 46 (4 O) 3.37 -0.03 -0.01", "Ga 47 (4 O) 3.41 -0.10 0.02", "Ga 32 (4 O) 3.49 0.18 -0.01", "Ga 38 (4 O) 3.78 0.31 -0.04", "In 2 (6 O) 3.80 0.30 -0.01", "In 20 (6 O) 3.86 -0.17 0.01", "Zn 48 (4 O) 3.89 -0.14 -0.01", "O 133 (InGa2) 3.91 0.55 -0.01", "Zn 51 (4 O) 3.98 -0.18 -0.06"]}, "initial-state_shifts_in_r²SCAN_of_the_cell's_95_O": {"mean_change_from_the_perfect_film_of_the_13_within_4_Å_eV": 0.03, "greatest_eV": {"here": 0.96, "at_the_same_sites_in_the_perfect_film": 0.99}, "number_over_+0.8_eV": {"here": 1, "at_the_same_sites_in_the_perfect_film": 1}}, "mean_seconds_for_one_hole_on_16_vCPUs,_with_the_last_two_starting_from_r²SCAN's_orbitals": {"the start in PBEsol": 263, "r²SCAN": 408, "LAK": 460, "HSE06": 2753}, "run_times": ["r²SCAN ground state, with core levels and field gradients, in VASP, 2 runs (168 to 169 atoms): 481 to 492 s each on 16 vCPUs (AMD EPYC, Intel Xeon).", "single points with a core hole in r²SCAN, then LAK, then HSE06, in VASP, 3 runs (169 atoms): 2,868 to 4,551 s each on 16 vCPUs (AMD EPYC, Intel Xeon).", "LAK ground state, with core levels and field gradients, in VASP (169 atoms): 789 s on 16 vCPUs (AMD EPYC).", "HSE06 ground state, with core levels and field gradients, in VASP (169 atoms): 2,895 s on 16 vCPUs (Intel Xeon)."]}